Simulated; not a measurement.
{"property": "capture of carriers at a defect's level", "host": "β-Ga₂O₃", "formula": "Ga2O3", "space_group": "C2/m", "defect": "Zr on a site of Ga next to an interstitial O", "symbol": "Zr_Ga–O_i", "level": "(0/-1)", "lies_on": "site 2 of Ga's 2 kinds (6 O at a mean 2.00 Å in the crystal)", "series": ["Capture at the levels of Zr_Ga–O_i in β-Ga₂O₃", "Capture at the (0/-1) level of Zr_Ga in β-Ga₂O₃, alone and with a neighbouring defect", "Capture at the (0/-1) level of O_i in β-Ga₂O₃, alone and with a neighbouring defect"], "method": "Every value is calculated by DFT, and not measured, in our plane-wave PAW DFT code. Each is under its method's name: the screened hybrid HSE06; DD-r²SCAN, which is r²SCAN with a share of 1/ε∞ = 0.265 of unscreened exact exchange; the middle-range hybrid HISS; or plain r²SCAN, whose gap is too narrow. The cell has 170 sites, on r²SCAN's lattice, with one mean-value k-point and smooth cutoffs centred on 510 eV (HSE06 and HISS) and 540 eV (DD-r²SCAN and r²SCAN). Each charge's start came from a search of many sites, shapes and spins in r²SCAN and HSE06, on an earlier build. HSE06 relaxed those starts. To find two states that a downhill path joins, one charge's structure is then given the other charge and relaxed. Each method relaxed both states at those spins, and followed each along the line through the minima, with closed shells kept unpolarised. Lower electronic states were searched for at both minima's structures, and not at the other points. The points take a looser SCF tolerance than the default, which moved a test's energy by under 0.2 meV. Where the carrier leaves its orbital on the defect, the difference of the two curves is extended as a straight line. Levels have Kumagai and Oba's correction (Phys. Rev. B 89, 195205), and count from that method's own band edges. The ions beyond the cell are added, as a second vibration that a point charge displaces, to the relaxation energies, Huang–Rhys factors, light, barriers and cross-sections. Cross-sections follow Alkauskas, Yan and Van de Walle (Phys. Rev. B 90, 075202), on each method's anharmonic curves. All take HSE06's electron–phonon coupling with the bands within 26 meV of the edge, uncorrected for the cell's charge, and a point charge's Sommerfeld factor at HSE06's harmonic mean mass. That analysis is by our own code. There is no spin–orbit coupling, dispersion term, vibrational entropy or narrowing of the gap by vibrations.", "lab_check": {"result": "This kind missed most of the marks that were set before it was compared with measurements. Only its levels passed. The figures are HSE06's, mostly for Si, Ge and GaN, and no gate oxide or silicon nitride was checked.", "levels": "Passed in HSE06 and DD-r²SCAN, and missed in the other two. 55 of 57 were found, and missed by 0.13 eV on average (10% of the gap), and by up to 0.67. DD-r²SCAN's missed by 0.13, HISS's by 0.18 and r²SCAN's by 0.28. Differences within a host missed by 0.14 eV, which is 90% of their mean size, though those over 0.2 eV had the right sign in 93% of pairs. The only three in oxides (Ga₂O₃ and ZnO) were all about 0.4 eV too shallow (34 to 71% of their depth). HSE06's gaps of GaN and AlN are 8% too narrow, and the other hybrids' 5 to 16% too wide. Oxides' gaps may be further off.", "relaxation_energies": "Missed. 20 were too large by 0.17 eV on average (53% of the measured mean), as an offset and not a factor, and the other hybrids' were larger still. In GaN about 0.07 eV of that comes from how the measured ones are defined. Changes within a host were good to 28%, and those over 0.1 eV had the right sign in 96% of pairs. Ten phonon energies were 37% too low, largely as they leave out the ions beyond the cell.", "light": "Missed. All 16 energies were too low, by 0.45 eV on average (17%; DD-r²SCAN's missed by 12% and HISS's by 11%) and by up to 1.3 in ZnO, though changes over 0.2 eV within a host all had the right sign. Ten widths in GaN were within 11% on average, but their order was unreliable.", "cross_sections": "Missed badly. 30 of 44 got a value. The 16 that release under three times their relaxation energy were off by a median factor of 10, and by up to 10⁵. The other 14 were off by a median factor of about 6,000, and by up to 10¹⁰ or more, nearly all too low, as were all 7 at attractive centres.", "barriers": "Missed. The cross-sections' own had a value for only 11, which missed by 0.02 eV on average, or as much as their size. Of the 16 classical barriers on the curves, 8 were under 0.1 eV, and the rest were 0.12 to 2.3 eV. So a high barrier or a small cross-section here doesn't show that the real capture is slow."}, "known_error": "A random sample, of 69 levels of 25 defects, was repeated in HSE06 in a cell about twice as large, at one k-point. In gaps over 2 eV the levels moved by 0.3% of the gap on average, the relaxation energies by 1.5% of their mean and the barriers by 5% of theirs. In narrower gaps those were 1.3%, 7% and 27%, the last mostly in a few cases. Cross-sections typically moved under twofold, but at worst by over 10⁵ (in Ge). By the later, fuller set of those repeats, about one in nine distances between the minima, and one in seven Huang–Rhys factors, moved by 10% or more. Searching 26 crossings in all coordinates changed their barriers by about 20% of their mean, and lowered 5 by over 0.1 eV. In a small cell, VASP's HSE06 repeated 172 sums of the two relaxation energies to 0.3% of their mean in the wider gaps, and to 0.5% in the narrower. In one more it ended in another electronic state, and was 55% higher. A barrier that rests on an extended curve is rough. Searching 61 defects again, with three times the random moves, found a lower state at 7 of their 183 stable charges (4%).", "definitions": "Q is the mass-weighted distance along the straight line from the higher charge's minimum (x = 0) to the lower's (x = 1). A charge's relaxation energy is its energy at the other's structure above its own minimum. Its phonon energy is from the cell's curvature along Q about that minimum, and its Huang–Rhys factor counts the phonons in its relaxation. A barrier on the curves is the least classical energy at which the two states meet, with the carrier at its band's edge. Tunnelling or a crossing off the line can make a real activation energy far lower, and a repulsive centre's field adds to it. Marcus's is (released − λ)²/4λ, for the mean relaxation energy λ, where the two are within twofold. A capture is inverted if it releases more than the final charge's relaxation energy. Light's energies are vertical ones, between the level and that band's edge. They're given where they lie in the gap and both charges keep the carrier on the defect, and don't show that it glows. A width is at half height, for a Gaussian. It takes one vibration along the line for all those in the cell, and so is narrower than they would give wherever soft and stiff ones both take part. A cross-section is for direct capture by many phonons alone, into one final structure, and is the coefficient over √(3kT/m), with the density-of-states mass. It leaves out capture through excited or hydrogen-like states, other vibrations, Auger capture and light, so a real one can be far larger. The carrier is taken to be in its band, though many oxides trap holes by themselves. A host's atom between the sites, with an empty site beside it, has sometimes just swung aside by about 1 Å, with its bonds whole. A small v is a vacancy.", "notes_with_values_in_HSE06_unless_they_name_another_method": ["In this host HSE06 traps a hole with no defect, about 0.24 eV from its band's edge. So a defect binds one only by as much as its level is deeper than that.", "Some of these results are doubtful; see the notes after them."], "band_gap_eV": {"HSE06": 4.21, "DD-r²SCAN": 5.54, "HISS": 5.39, "r²SCAN": 3.02}, "level_above_valence_band_eV": {"HSE06": 2.23, "DD-r²SCAN": 2.93, "HISS": 2.77, "r²SCAN": 1.46}, "distance_between_the_minima_u½Å": {"HSE06": 5.66, "DD-r²SCAN": 5.49, "HISS": 5.39, "r²SCAN": 5.9}, "longest_move_of_an_atom_Å": {"HSE06": 0.93, "DD-r²SCAN": 0.9, "HISS": 0.89, "r²SCAN": 0.95}, "part_of_each_relaxation_energy_from_ions_beyond_the_cell_eV": 0.3, "states": [{"charge": 0, "net_spin_μB": 1, "structure_in_HSE06": "One O lies between the sites, with 2 Ga at 2.00 to 2.39 Å, 2 O at 2.04 to 2.19 Å and 1 Zr at 2.08 Å. One Zr lies on a 6-fold site of Ga, with 7 O at 2.05 to 2.24 Å. Those two atoms are 2.08 Å apart.", "relaxation_energy_eV": {"HSE06": 1.5, "DD-r²SCAN": 1.6, "HISS": 1.67, "r²SCAN": 1.21}, "phonon_energy_meV": {"HSE06": 22, "DD-r²SCAN": 23, "HISS": 23, "r²SCAN": 22}, "Huang_Rhys_factor": {"HSE06": 58.0, "DD-r²SCAN": 61.0, "HISS": 64.0, "r²SCAN": 45.0}}, {"charge": -1, "net_spin_μB": 0, "structure_in_HSE06": "One O lies between the sites, with 2 Ga at 1.90 to 1.91 Å, 1 Zr at 2.03 Å and 4 O at 2.28 to 2.45 Å. One Zr lies on a 6-fold site of Ga, with 7 O at 2.03 to 2.34 Å. Those two atoms are 2.03 Å apart.", "relaxation_energy_eV": {"HSE06": 2.29, "DD-r²SCAN": 2.48, "HISS": 2.54, "r²SCAN": 2.03}, "phonon_energy_meV": {"HSE06": 51, "DD-r²SCAN": 53, "HISS": 53, "r²SCAN": 50}, "Huang_Rhys_factor": {"HSE06": 43.0, "DD-r²SCAN": 45.0, "HISS": 46.0, "r²SCAN": 38.0}}], "electron_capture": {"reaction": "Zr_Ga–O_i(0) + e⁻ → Zr_Ga–O_i(-1)", "centre": "neutral", "energy_released_eV": {"HSE06": 1.98, "DD-r²SCAN": 2.61, "HISS": 2.62, "r²SCAN": 1.56}, "barrier_on_the_curves_eV": {"HSE06": 0.05, "DD-r²SCAN": 0.01, "HISS": 0.0}, "Marcus's_barrier_eV": {"HSE06": 0.0, "DD-r²SCAN": 0.04, "HISS": 0.03, "r²SCAN": 0.0}, "emitted_light_eV": {"DD-r²SCAN": 0.13, "HISS": 0.08}, "absorbed_light_that_frees_the_carrier_eV": {"HSE06": 3.48, "DD-r²SCAN": 4.21, "HISS": 4.29, "r²SCAN": 2.76}, "doubts_on_the_cross_section": "In HSE06 the curves cross close to the minimum at which the coupling was taken, where a coupling that is linear in the move vanishes, so the cross-section may be off tenfold or more, mostly by being too small.", "direct_multiphonon_cross_section_at_300_K_cm²": {"HSE06": 2.8e-16, "r²SCAN": 5.6e-17}, "in_HSE06": {"coupling_eV_per_u½Å": 0.038, "coupling_taken_at": "Zr_Ga–O_i(0)", "Sommerfeld_factor_at_300_K": 1.0, "coefficient_at_300_K_cm³_per_s": 6.3e-09, "cross_section_cm²": {"150 K": 1.8e-16, "450 K": 3.3e-16}, "its_activation_energy_near_300_K_eV": 0.01}}, "hole_capture": {"reaction": "Zr_Ga–O_i(-1) + h⁺ → Zr_Ga–O_i(0)", "centre": "attractive", "energy_released_eV": {"HSE06": 2.23, "DD-r²SCAN": 2.93, "HISS": 2.77, "r²SCAN": 1.46}, "barrier_rests_on_an_extended_curve_in": "HSE06, DD-r²SCAN, HISS and r²SCAN", "barrier_on_the_curves_eV": {"r²SCAN": 0.04}, "Marcus's_barrier_eV": {"HSE06": 0.01, "DD-r²SCAN": 0.1, "HISS": 0.05, "r²SCAN": 0.0}, "emitted_light_eV": {"HSE06": 0.73, "DD-r²SCAN": 1.33, "HISS": 1.1, "r²SCAN": 0.26}, "absorbed_light_that_frees_the_carrier_eV": {"DD-r²SCAN": 5.41, "HISS": 5.31}, "doubts_on_the_cross_section": "An attractive centre often captures much faster through its hydrogen-like states. A value over 1.1e-14 cm² passes what s-wave scattering allows at 300 K, so it only shows that the capture is very fast.", "direct_multiphonon_cross_section_at_300_K_cm²": {"HSE06": 1e-14, "DD-r²SCAN": 1.2e-17, "HISS": 3.6e-16, "r²SCAN": 1.8e-13}, "its_range_among_the_hybrids_in_decades": 2.9, "in_HSE06": {"coupling_eV_per_u½Å": 0.0092, "coupling_taken_at": "Zr_Ga–O_i(0)", "Sommerfeld_factor_at_300_K": 28.0, "coefficient_at_300_K_cm³_per_s": 6.1e-08, "cross_section_cm²": {"150 K": 1.4e-14, "450 K": 1e-14}, "its_activation_energy_near_300_K_eV": 0.0}}, "agreement_between_methods": {"the_level_lies": {"in the gap's upper half": "HSE06, DD-r²SCAN and HISS", "in the gap's lower half": "r²SCAN"}, "the_lower_barrier_on_the_curves_is": {"the electron's": "HSE06, DD-r²SCAN and HISS", "the hole's": "r²SCAN"}, "the_electron's_capture_is": {"not inverted": "HSE06 and r²SCAN", "inverted": "DD-r²SCAN and HISS"}, "the_hole's_capture_is": {"inverted": "HSE06, DD-r²SCAN, HISS and r²SCAN"}, "range_of_λ_among_the_hybrids_as_percent_of_its_mean": 10}, "atoms_in_HSE06": {"orbital_that_takes_the_carrier": "By Löwdin's projections at x = 0.5 and one k-point, which can make like atoms differ, it has 54% on O1 (mostly p), 22% on O2 (mostly p) and 9% on O6 (mostly p), and 1% on the half of the atoms that is furthest from the defect.", "bonds_and_near_distances_that_change_most_Å_from_0_to_-1": ["Ga3–O1 2.967 → 1.902", "O1–O2 2.04 → 2.28", "O3–Ga4 1.918 → 1.806", "O7–Zr1 2.222 → 2.331", "O5–Ga5 2.047 → 2.151", "O9–Ga6 1.939 → 1.843", "Ga1–O1 2.000 → 1.905"], "columns": "atom | place at x = 0, in Å from the defect's middle | move to x = 1, in Å | moments at x = 0 and 1, in μB | Bader charges likewise", "nearest_atoms": ["O1 | -0.61 -0.35 0.77 | 0.35 0.73 0.45 | 0.60 0.00 | -0.94 -1.31", "Zr1 | 0.61 0.35 -0.77 | -0.06 0.04 0.12 | 0.00 0.00 | 2.72 2.67", "Ga1 | 0.71 -1.14 2.05 | -0.01 0.08 -0.03 | 0.00 0.00 | 2.02 2.01", "O2 | 1.02 -1.43 0.18 | -0.49 -0.07 0.00 | 0.25 0.00 | -1.20 -1.34", "O3 | 0.34 2.08 0.29 | 0.18 0.18 -0.10 | 0.00 0.00 | -1.34 -1.34", "O4 | 2.68 0.42 -0.61 | -0.04 -0.04 0.08 | 0.00 0.00 | -1.35 -1.36", "O5 | -1.33 0.43 -1.66 | -0.01 -0.04 0.09 | 0.00 0.00 | -1.36 -1.37", "O6 | -2.49 0.46 1.56 | -0.16 -0.08 -0.01 | 0.12 0.00 | -1.27 -1.32", "O7 | 0.81 -1.15 -2.40 | -0.02 -0.02 0.03 | 0.00 0.00 | -1.37 -1.37", "O8 | 0.81 1.94 -2.33 | -0.01 0.00 -0.03 | 0.00 0.00 | -1.37 -1.37", "Ga2 | -2.62 0.39 -0.28 | -0.08 0.00 0.01 | 0.00 0.00 | 2.00 1.98", "O9 | 1.74 0.40 2.27 | 0.14 -0.01 0.16 | 0.00 0.00 | -1.35 -1.35", "Ga3 | 0.76 1.94 2.08 | -0.06 -0.12 -0.06 | 0.00 0.00 | 1.98 2.01", "Ga4 | 0.68 3.52 -0.94 | 0.07 0.07 -0.08 | 0.00 0.00 | 2.06 2.05", "Ga5 | -1.10 1.93 -3.04 | 0.03 0.01 0.01 | 0.00 0.00 | 2.05 2.05", "Ga6 | 3.64 0.38 2.62 | 0.06 0.01 0.01 | 0.00 0.00 | 2.05 2.04"]}, "curves_in_HSE06": {"columns": "x | Q in u½Å | the cell's energy in eV above its own minimum, of Zr_Ga–O_i(0) | of Zr_Ga–O_i(-1). Brackets mark a point that the curve leaves out, as one charge's electrons are changing their state there or before it, and a dash one that wasn't obtained.", "points": ["-0.95 | -5.38 | 2.581 | (3.611)", "-0.72 | -4.07 | 1.410 | (2.662)", "-0.50 | -2.84 | 0.633 | (2.233)", "-0.29 | -1.65 | 0.193 | (2.094)", "0.00 | 0.00 | 0.000 | 1.995", "0.12 | 0.71 | 0.027 | 1.874", "0.25 | 1.42 | 0.099 | 1.674", "0.38 | 2.12 | 0.207 | 1.398", "0.50 | 2.83 | 0.345 | 1.069", "0.62 | 3.54 | 0.511 | 0.716", "0.75 | 4.25 | 0.706 | 0.380", "0.88 | 4.95 | 0.936 | 0.114", "1.00 | 5.66 | (1.198) | 0.000", "1.15 | 6.48 | (1.681) | 0.242", "1.22 | 6.91 | (2.180) | 0.642", "1.31 | 7.39 | – | 1.458", "1.38 | 7.82 | – | 2.671"]}, "host_crystal": {"primitive_cell_Å": ["0.0000 3.0398 0.0000", "-1.3888 0.0000 5.6410", "6.1283 -1.5199 0.0022"], "supercell_matrix": [[-2, -2, -1], [-4, 1, 0], [1, -1, -2]], "nearest_image_Å": 12.6, "means_over_directions_in_r²SCAN": {"optical_permittivity": 3.78, "static_permittivity": 11.0, "mean_longitudinal_optical_phonon_meV": 80}, "masses_of_one_band_and_valley_in_HSE06": {"electron": {"density_of_states": 0.27, "harmonic_mean": 0.27}, "hole": {"density_of_states": 3.7, "harmonic_mean": 3.6}}}, "notes_on_the_results": {"notes_with_values_in_HSE06_unless_they_name_another_method": ["Zr_Ga–O_i(0) is never the lowest charge (a negative U), by at least 0.20 eV: +1 and -1 are equal at 2.43 eV from the valence band's edge.", "When the lowest Zr_Ga–O_i(0) was given an electron, it relaxed to a state 0.17 eV above the lowest Zr_Ga–O_i(-1).", "In HSE06, DD-r²SCAN and HISS the carrier changes its orbital on the defect between the minima. The curves keep to one orbital, so barriers beyond that change are less sure.", "In HSE06, DD-r²SCAN, HISS and r²SCAN an atom moves by over 0.6 Å, so one straight vibration describes the change only roughly."]}, "run_times": ["HSE06 relaxation and search for lower electronic states in our DFT code, 4 runs (171 atoms): 26 to 49 s each on one H100.", "HSE06 in our DFT code: both charges' relaxations, the points of both curves, and the searches for lower electronic states (171 atoms): 260 s on one H100.", "HSE06 relaxation of the perfect supercell, and band edges in the primitive cell, in our DFT code (170 atoms): 19 s on one H200.", "HSE06 electron–phonon couplings with the band edges in our DFT code (171 atoms): 172 s on one H100.", "DD-r²SCAN in our DFT code: both charges' relaxations, the points of both curves, and the searches for lower electronic states (171 atoms): 367 s on one H100.", "DD-r²SCAN relaxation of the perfect supercell, and band edges in the primitive cell, in our DFT code (170 atoms): 17 s on one H200.", "HISS in our DFT code: both charges' relaxations, the points of both curves, and the searches for lower electronic states (171 atoms): 348 s on one H100.", "HISS relaxation of the perfect supercell, and band edges in the primitive cell, in our DFT code (170 atoms): 51 s on one H200.", "r²SCAN in our DFT code: both charges' relaxations, the points of both curves, and the searches for lower electronic states (171 atoms): 1,391 s on 32 vCPUs (AMD EPYC 9755).", "r²SCAN relaxation of the perfect supercell, and band edges in the primitive cell, in our DFT code (170 atoms): 20 s on 32 vCPUs (AMD EPYC)."]}